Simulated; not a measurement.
{"formula": "Sr2BiIn3O8", "space_group": "R3m", "property": "spin–orbit splittings at the band edges", "method": {"name": "r²SCAN with spin–orbit coupling", "program": "dft", "known_error": "In our tests on 11 semiconductors with no atom heavier than tellurium, r²SCAN's split-off energies were typically 5% under the measured ones (in Carrier and Wei, arXiv:cond-mat/0403409), while its gaps are usually too narrow, and its spin splittings have had only one test against measurement (Sakano et al., arXiv:1205.3005)."}, "notes": ["The bands, and so the gap, were made self-consistent with spin–orbit coupling, with no atom moved.", "Coordinates of k are in the reciprocal axes of the conventional cell.", "The remaining notes are on the crystal's structure and ground state.", "With spin–orbit coupling a gap in r²SCAN is usually too narrow, so it needn't be nearer the real one than the gap without."], "structure": {"cell": {"a": 6.616, "c": 17.718}, "sites": [["Sr", "3a", 0, 0, 0], ["Sr", "3a", 0, 0, 0.3737], ["Bi", "3a", 0, 0, 0.6177], ["In", "9b", 0.1705, 0.8295, 0.8306], ["O", "3a", 0, 0, 0.232], ["O", "3a", 0, 0, 0.7783], ["O", "9b", 0.1505, 0.8495, 0.0975], ["O", "9b", 0.1705, 0.8295, 0.569]], "relaxed_in": "r²SCAN", "starting_structure": "a calculated one from the Alexandria database"}, "values": {"r²SCAN_gap_without_the_coupling_eV": 2.84, "r²SCAN_gap_with_the_coupling_eV": 2.57, "valence_top_at": "near k = (0.11, 0.07, 1.48)", "conduction_bottom_at": "near k = (0.06, 0.03, 1.49)", "valence_spin_splitting_meV": 1, "conduction_spin_splitting_meV": 140, "conduction_spin_splitting_coefficient_α_eV_Å": 0.84}, "ground_state": {"method": "r²SCAN", "program": "dft", "energy_above_hull_meV_per_atom": 97, "magnetic_order": "none"}, "notes_on_the_results": {"notes": ["Without the coupling, neither edge is a threefold level that lies clear of the other bands, so no split-off energy is given.", "Spins at the valence edge: the band's two branches lie 1.1 meV apart. The edge lies 0.173 Å⁻¹ from the zone-boundary point k = (0, 0, 1.5), where time reversal makes them meet, and 4.2 meV higher than the band there. That is more than the splitting, so the edge has been moved by something else, and no linear coefficient describes it.", "Spins at the conduction edge: the band's two branches lie 135 meV apart. The edge lies 0.081 Å⁻¹ from the zone-boundary point k = (0, 0, 1.5), where time reversal makes them meet, and 32 meV lower than the band there. Near that point they part by 2αk, with a linear coefficient α of 0.84 eV Å across [0 0 1] and next to nothing along it. The spins circle round the point at right angles to k, in Rashba's pattern. Their component along any one axis makes up at most 50% of their squared length, with each direction of k weighted by its splitting squared. Rashba's pattern makes up 100% of the spins' squared length, with the same weights.", "The remaining notes are on the crystal's structure and ground state.", "Without spin–orbit coupling, a wide gap in r²SCAN of an oxide of Bi is typically within about 10% of the measured edge of absorption."]}, "run_times": {"this_property": ["r²SCAN+SOC single point with band energies (14 atoms, 50 k-points, with a search for the band edges over many further k-points): 38 s on 16 vCPUs (AMD EPYC)."]}}